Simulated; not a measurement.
{"formula": "Zr2TiCu", "space_group": "P4/mmm", "property": "orbital make-up of the electronic states", "method": {"name": "r²SCAN, with Löwdin's projections of the states", "program": "our DFT code", "known_error": "In our tests on 61 crystals, our DFT code and VASP agreed within 0.05 eV on a centre and 1 point on a share nine times in ten, but another choice of orbitals often changes a share by 10 to 60% of itself, and typically moves a centre by 0.1 eV, or by 0.3 for an early metal's d and 0.7 for a metal's p."}, "notes": ["Our DFT code projects the states on free atoms' orbitals, made orthogonal by Löwdin's method, and our own script averages over energy, so counts and shares are approximate.", "A shell's centre is the mean energy of the middle 80% of its filled states, over all its element's atoms, and its marks are the means around their 10% and 90% points. Its count includes its share of the bonds, so a formally empty shell has one too.", "Energies are from the Fermi level, and states are counted down to −12 eV, or −17 for Zr 4d and Ti 3d. A shell may have gaps between its marks, so its centre is a mean and needn't be a level. Weight in a distant band can pull a mark far out, and the centre too.", "Densities of states are of both spins, and are converged to about 5%, except beside narrow peaks and in dips. Those at the Fermi level are averaged over about 0.1 eV, so beside a steep edge they take in its tail.", "The rest of the states lies in shells that aren't named, such as most elements' outer s, or in no orbital, as between the atoms. Most metals' empty p shells aren't projected on, so their neighbours' counts and shares take in part of that weight."], "structure": {"cell": {"a": 3.096, "c": 7.815}, "sites": [["Zr", "2g", 0, 0, 0.2662], ["Ti", "1c", 0.5, 0.5, 0], ["Cu", "1d", 0.5, 0.5, 0.5]], "relaxed_in": "r²SCAN", "starting_structure": "a calculated one from the Alexandria database"}, "values": {"filled_shells": {"Zr 4d": {"electrons_per_atom": 3.3, "centre_eV": -1.63, "lower_mark_eV": -3.8, "upper_mark_eV": -0.3}, "Ti 3d": {"electrons_per_atom": 2.8, "centre_eV": -1.14, "lower_mark_eV": -2.3, "upper_mark_eV": -0.4}, "Cu 3d": {"electrons_per_atom": 9.7, "centre_eV": -3.45, "lower_mark_eV": -3.9, "upper_mark_eV": -2.5}}, "states_at_the_fermi_level_per_eV_per_atom": 0.66, "mean_states_per_eV_per_atom_in_ranges_from_the_fermi_level": {"−1.5 to 0 eV": 1.12, "−0.3 to 0 eV": 0.75, "0 to 0.3 eV": 0.88, "0 to 1.5 eV": 1.19}, "shares_at_the_fermi_level_percent": {"Zr 4d": 59, "Ti 3d": 19, "Cu 3d": 2, "the rest": 20}, "states_at_the_fermi_level_per_eV_per_atom_of_its_element": {"Zr 4d": 0.77, "Ti 3d": 0.49, "Cu 3d": 0.066}}, "ground_state": {"method": "r²SCAN", "program": "our DFT code", "energy_above_hull_meV_per_atom": 39, "magnetic_order": "none"}, "notes_on_the_results": {"notes": ["Within 1.5 eV of the Fermi level the density of states, per eV and atom and averaged over about 0.1 eV, is highest (1.68) at −1.00 eV. It stays above half of that from −1.83 to −0.23 eV, which reaches beyond those 1.5 eV. Within 1.5 eV of the Fermi level it is lowest (0.63) at −0.05 eV."]}, "run_times": {"this_property": ["Our DFT code, r²SCAN single point with density of states (4 atoms, 605 k-points, 3,969-point k-mesh for the density of states): 22 s on 4 vCPUs (AMD EPYC)."]}}